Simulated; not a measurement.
{"formula": "K3AuO2", "space_group": "P4_2/mnm", "property": "Mössbauer parameters", "of": {"nucleus": "197Au"}, "method": {"name": "r²SCAN", "program": "dft", "known_error": "Those of linear gold(I) were 11 to 38% too small, and those of square-planar gold(III) up to 1.9 mm/s off, most of all where the measured one is near zero."}, "notes": ["Spin–orbit coupling is left out, which can move the gradients at and beside Au. In our tests it moved some heavy elements' by next to nothing, and Bi's in Bi₂Se₃ by over half.", "The line was fitted to shifts from −1.47 to +2.45 mm/s, so one outside that range may be further off.", "The remaining notes are on the crystal's structure and ground state.", "In our tests on compounds of Rh, Ir, Pd, Pt or Au with oxygen or a halogen, the gap in r²SCAN was typically 30 to 50% narrower than HSE06's, which may itself be too wide.", "With spin–orbit coupling a gap in r²SCAN is usually too narrow, so it needn't be nearer the real one than the gap without."], "caution": "The crystal's structure or ground state is in some doubt; see the notes after the results.", "structure": {"cell": {"a": 6.26, "c": 6.83}, "sites": [["K", "2a", 0, 0, 0], ["K", "4d", 0, 0.5, 0.25], ["Au", "2b", 0, 0, 0.5], ["O", "4f", 0.2751, 0.2751, 0]], "relaxed_in": "r²SCAN", "starting_structure": "a calculated one from the Open Quantum Materials Database"}, "values": {"sites": {"Au": {"isomer_shift_mm_per_s": null, "quadrupole_splitting_mm_per_s": -6.31, "Vzz_1e21_V_per_m2": -59.5, "asymmetry": 0.03, "Vzz_axis": "at right angles to c (towards a neighbouring O)"}}}, "ground_state": {"method": "r²SCAN", "program": "dft", "energy_above_hull_meV_per_atom": 12, "magnetic_order": "none"}, "notes_on_the_results": {"notes": ["The parameters are for atoms at rest. Velocities are for the γ ray of 77.3 keV. The splitting has the sign of eQVzz, for the ground level's tabulated quadrupole moment Q of +547 mb (Stone, IAEA, INDC(NDS)-0833, 2021).", "At Au the isomer shift comes out as +4.68 mm/s.", "By Löwdin's projections in the DFT code, Au's d orbitals hold 9.50 electrons, and dxy + dx²−y² − (dxz + dyz)/2 − dz² is +0.47, with z along the axis of Vzz. These counts move charge from anions to cations, so they compare only between sites with like neighbours, and to about 0.03 electron. A positive imbalance makes Vzz more positive, but uneven p orbitals, which aren't counted, often outweigh it.", "The isomer shift is against a source in Pt, from the density at the nucleus by a straight line that is fitted to the measured shifts of 12 sites. It misses those by nearly a fifth of their range, so the shift isn't given as a value.", "The remaining notes are on the crystal's structure and ground state.", "The crystal lies 12 meV per atom above another structure of this formula, one built by analogy with a form of K₃CuO₂, in space group P4_12_12."]}, "run_times": {"this_property": ["r²SCAN single point with electric field gradients (12 atoms, 150 k-points): 20 s on 4 vCPUs (Intel Xeon).", "r²SCAN single point (12 atoms, 150 k-points): 16 s on 4 vCPUs (Intel Xeon).", "Together these used 2.4 vCPU-minutes."]}}